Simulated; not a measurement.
{"material": "CuZn(110) on Si-ended RuSi(111) (caesium chloride structure)", "family": "metal films on silicides and a germanide", "design": {"metal": "CuZn(110)", "substrate": "RuSi(111):Si"}, "interface": "CuZn(110) on Si-ended RuSi(111) (caesium chloride structure)", "metal_structure": "caesium chloride", "model": "A clean film on a clean face, at 0 K. It is strained to a common cell with at least six of its atoms to a layer, and never to a smaller one or a multiple of that, even where the two lattices match, so it usually meets the face at many different sites. The work of adhesion is the work to part them, or twice the metal's surface energy if that is less. The contact angle follows from it by the Young–Dupré equation.", "method": "r²SCAN+rVV10 with PAW at 450 eV, in the DFT code. The learned potential PET-MAD searched for the face's reconstruction and the film's placing, and DFT relaxed the lowest that it found, with the ceramic's lower half held and the film's outer layers rigid. There is no dipole correction. Each material's crystal and surface energy, and an insulator's band edges, were calculated once beforehand, and aren't among this design's timed runs.", "check_against_measurements": {"summary": "No measurement of wetting was found for these crystals, so the values are unchecked. On insulating oxides and halides, the same method's changes were 0.73 J/m² off, against 0.84 for predicting none.", "properties": {}}, "warnings": ["This face's ending names its highest atoms, or an ionic crystal's highest cation, which needn't make up its whole outer plane.", "The film is perfectly ordered, and none of its elements is let gather at a face. Its contact angle is only formal."], "work_of_adhesion_J_per_m2": 2.46, "work_to_part_J_per_m2": 2.46, "work_to_part_before_sides_relax_J_per_m2": 3.02, "work_to_part_by_PET_MAD_J_per_m2": 2.19, "given_back_as_sides_relax_J_per_m2": {"film": 0.35, "ceramic": 0.2}, "contact_angle_degrees": 58, "metal_surface_energy_J_per_m2": 1.61, "ceramic_surface_energy_mean_of_both_faces_J_per_m2": 2.55, "first_layer_above_highest_ceramic_atom_angstrom": 1.72, "first_layer_to_nearest_ceramic_atom": {"Cu–Ru": {"least_angstrom": 2.71, "mean_angstrom": 2.99, "film_atoms": 10, "film_atoms_near_the_least": 7, "near_means_within_angstrom": 0.35}, "Cu–Si": {"least_angstrom": 2.26, "mean_angstrom": 2.38, "film_atoms": 10, "film_atoms_near_the_least": 9, "near_means_within_angstrom": 0.35}, "Zn–Ru": {"least_angstrom": 2.69, "mean_angstrom": 2.95, "film_atoms": 10, "film_atoms_near_the_least": 7, "near_means_within_angstrom": 0.35}, "Zn–Si": {"least_angstrom": 2.36, "mean_angstrom": 2.51, "film_atoms": 10, "film_atoms_near_the_least": 9, "near_means_within_angstrom": 0.35}}, "in_the_top_angstrom_of_a_cell_of_the_bare_face": "1 Si and 1 Ru", "area_angstrom2": 117.2, "film_principal_strains": [0.0428, -0.0592], "angle_as_laid_between_film_shortest_in_plane_bond_and_face_shortest_repeat_degrees": 4.0, "k_mesh": [3, 2, 1], "crystals": ["RuSi is indexed in Pm-3m, with a = 2.908 Å, as DFT relaxed it. It started from the Materials Project's entry mp-381, which PET-MAD relaxed first.", "CuZn is indexed in Pm-3m, with a = 2.906 Å, as DFT relaxed it. It started from the Crystallography Open Database's entry 9008814, which PET-MAD relaxed first."], "structure_relaxed_by_PET_MAD": {"cell_angstrom": [[-4.113, 7.123, 0.0], [-10.282, -10.685, 0.0], [0.0, 0.0, 26.368]], "elements": ["Ru", "Ru", "Ru", "Ru", "Ru", "Ru", "Ru", "Ru", "Si", "Si", "Si", "Si", "Si", "Si", "Si", "Si", "Ru", "Ru", "Ru", "Ru", "Ru", "Ru", "Ru", "Ru", "Si", "Si", "Si", "Si", "Si", "Si", "Si", "Si", "Ru", "Ru", "Ru", "Ru", "Ru", "Ru", "Ru", "Ru", "Si", "Si", "Si", "Si", "Si", "Si", "Si", "Si", "Ru", "Ru", "Ru", "Ru", "Ru", "Ru", "Ru", "Ru", "Si", "Si", "Si", "Si", "Si", "Si", "Si", "Si", "Ru", "Ru", "Ru", "Ru", "Ru", "Ru", "Ru", "Ru", "Si", "Si", "Si", "Si", "Si", "Si", "Si", "Si", "Zn", "Zn", "Zn", "Zn", "Zn", "Zn", "Zn", "Zn", "Zn", "Zn", "Cu", "Cu", "Cu", "Cu", "Cu", "Cu", "Cu", "Cu", "Cu", "Cu", "Zn", "Zn", "Zn", "Zn", "Zn", "Zn", "Zn", "Zn", "Zn", "Zn", "Cu", "Cu", "Cu", "Cu", "Cu", "Cu", "Cu", "Cu", "Cu", "Cu", "Zn", "Zn", "Zn", "Zn", "Zn", "Zn", "Zn", "Zn", "Zn", "Zn", "Cu", "Cu", "Cu", "Cu", "Cu", "Cu", "Cu", "Cu", "Cu", "Cu", "Zn", "Zn", "Zn", "Zn", "Zn", "Zn", "Zn", "Zn", "Zn", "Zn", "Cu", "Cu", "Cu", "Cu", "Cu", "Cu", "Cu", "Cu", "Cu", "Cu"], "positions_angstrom": [[-6.169, -1.187, 5.5], [-4.113, 2.374, 5.5], [-12.338, -4.749, 5.5], [-8.226, 2.374, 5.5], [-2.056, -1.187, 5.5], [-10.282, -8.311, 5.5], [-8.226, -4.749, 5.5], [-10.282, -1.187, 5.5], [-10.282, -3.562, 6.13], [-8.226, -0.0, 6.13], [-6.169, 3.562, 6.13], [-8.226, -7.124, 6.13], [-6.169, -3.562, 6.13], [-4.113, -0.0, 6.13], [-2.056, 3.562, 6.13], [-0.0, -0.0, 6.13], [-8.225, -2.374, 7.111], [-6.169, 1.187, 7.111], [-4.113, 4.749, 7.111], [-6.169, -5.936, 7.111], [-4.113, -2.374, 7.111], [-2.056, 1.187, 7.111], [-10.282, -5.936, 7.111], [-12.338, -2.374, 7.111], [-6.169, -1.187, 7.823], [-4.113, 2.374, 7.823], [-12.338, -4.749, 7.823], [-8.225, 2.374, 7.823], [-2.056, -1.187, 7.823], [-10.282, -8.311, 7.823], [-8.225, -4.749, 7.823], [-10.282, -1.187, 7.823], [-10.282, -3.562, 8.686], [-8.225, 0.0, 8.686], [-6.169, 3.562, 8.686], [-8.225, -7.123, 8.686], [-6.169, -3.562, 8.686], [-4.113, 0.0, 8.686], [-2.056, 3.562, 8.686], [0.0, 0.0, 8.686], [-8.211, -2.386, 9.491], [-6.164, 1.192, 9.485], [-4.126, 4.748, 9.498], [-6.164, -5.934, 9.49], [-4.12, -2.375, 9.518], [-2.074, 1.187, 9.511], [-10.278, -5.939, 9.463], [-12.34, -2.371, 9.523], [-6.15, -1.192, 10.353], [-4.102, 2.387, 10.349], [-12.35, -4.711, 10.348], [-8.245, 2.396, 10.34], [-2.096, -1.186, 10.407], [-10.274, -8.347, 10.37], [-8.196, -4.774, 10.331], [-10.3, -1.205, 10.357], [-10.296, -3.558, 11.122], [-8.214, -0.024, 11.208], [-6.194, 3.596, 11.271], [-8.209, -7.159, 11.234], [-6.162, -3.57, 11.258], [-4.128, -0.002, 11.284], [-12.365, -7.142, 11.281], [-10.278, -10.674, 11.145], [-8.225, -2.439, 11.963], [-6.179, 1.231, 11.955], [-4.102, 4.783, 11.999], [-6.132, -5.973, 12.012], [-4.178, -2.39, 12.113], [-2.08, 1.185, 12.077], [-10.293, -5.929, 11.911], [-12.302, -2.375, 12.157], [-6.342, -1.105, 12.76], [-4.157, 2.391, 12.748], [-12.303, -4.858, 12.75], [-8.195, 2.319, 12.728], [-2.08, -1.201, 12.853], [-10.285, -8.203, 12.76], [-8.241, -4.905, 12.714], [-10.126, -1.139, 12.782], [-14.95, -5.712, 14.654], [-15.899, -1.495, 14.698], [-16.645, -7.944, 14.463], [-17.885, -3.266, 14.48], [-19.352, -10.054, 14.527], [-19.966, -5.44, 14.869], [-21.076, -12.32, 15.014], [-21.901, -7.493, 14.758], [-22.656, -14.309, 14.824], [-24.33, -9.59, 14.567], [-14.474, -3.45, 13.561], [-12.46, -6.096, 14.79], [-17.52, -5.674, 14.768], [-14.209, -8.039, 14.992], [-19.23, -7.672, 14.774], [-16.728, -10.316, 14.583], [-21.835, -9.952, 14.468], [-18.48, -12.317, 14.596], [-23.564, -12.028, 14.769], [-20.398, -14.276, 13.547], [-16.231, -4.492, 16.648], [-13.267, -7.02, 16.906], [-18.478, -6.683, 16.869], [-15.514, -9.232, 16.728], [-20.532, -8.881, 16.691], [-17.296, -11.327, 16.762], [-22.468, -10.952, 16.742], [-19.553, -13.523, 16.684], [-14.478, -2.472, 16.694], [-21.437, -15.578, 16.718], [-13.714, -4.712, 16.707], [-25.084, -10.796, 16.635], [-15.935, -6.869, 16.669], [-17.057, -2.254, 16.795], [-18.005, -9.04, 16.577], [-18.725, -4.31, 16.681], [-19.787, -11.149, 16.766], [-21.095, -6.561, 16.812], [-22.195, -13.29, 16.937], [-23.05, -8.686, 16.722], [-14.846, -5.814, 18.813], [-15.874, -1.184, 18.813], [-16.902, -7.951, 18.813], [-17.931, -3.321, 18.813], [-18.959, -10.088, 18.813], [-19.987, -5.458, 18.813], [-21.015, -12.225, 18.813], [-22.043, -7.595, 18.813], [-23.072, -14.362, 18.813], [-24.1, -9.732, 18.813], [-15.36, -3.499, 18.813], [-12.276, -5.992, 18.813], [-17.416, -5.636, 18.813], [-14.332, -8.129, 18.813], [-19.473, -7.773, 18.813], [-16.388, -10.266, 18.813], [-21.529, -9.91, 18.813], [-18.445, -12.403, 18.813], [-23.586, -12.047, 18.813], [-20.501, -14.54, 18.813], [-16.388, -4.567, 20.868], [-13.304, -7.061, 20.868], [-18.445, -6.704, 20.868], [-15.36, -9.198, 20.868], [-20.501, -8.842, 20.868], [-17.416, -11.335, 20.868], [-22.557, -10.978, 20.868], [-19.473, -13.472, 20.868], [-14.332, -2.43, 20.868], [-21.529, -15.609, 20.868], [-13.818, -4.745, 20.868], [-25.128, -10.8, 20.868], [-15.874, -6.882, 20.868], [-16.902, -2.252, 20.868], [-17.931, -9.02, 20.868], [-18.959, -4.389, 20.868], [-19.987, -11.156, 20.868], [-21.015, -6.526, 20.868], [-22.043, -13.294, 20.868], [-23.071, -8.663, 20.868]]}, "structure_relaxed_by_DFT": {"cell_angstrom": [[-4.113, 7.123, 0.0], [-10.282, -10.685, 0.0], [0.0, 0.0, 26.368]], "elements": ["Ru", "Ru", "Ru", "Ru", "Ru", "Ru", "Ru", "Ru", "Si", "Si", "Si", "Si", "Si", "Si", "Si", "Si", "Ru", "Ru", "Ru", "Ru", "Ru", "Ru", "Ru", "Ru", "Si", "Si", "Si", "Si", "Si", "Si", "Si", "Si", "Ru", "Ru", "Ru", "Ru", "Ru", "Ru", "Ru", "Ru", "Si", "Si", "Si", "Si", "Si", "Si", "Si", "Si", "Ru", "Ru", "Ru", "Ru", "Ru", "Ru", "Ru", "Ru", "Si", "Si", "Si", "Si", "Si", "Si", "Si", "Si", "Ru", "Ru", "Ru", "Ru", "Ru", "Ru", "Ru", "Ru", "Si", "Si", "Si", "Si", "Si", "Si", "Si", "Si", "Zn", "Zn", "Zn", "Zn", "Zn", "Zn", "Zn", "Zn", "Zn", "Zn", "Cu", "Cu", "Cu", "Cu", "Cu", "Cu", "Cu", "Cu", "Cu", "Cu", "Zn", "Zn", "Zn", "Zn", "Zn", "Zn", "Zn", "Zn", "Zn", "Zn", "Cu", "Cu", "Cu", "Cu", "Cu", "Cu", "Cu", "Cu", "Cu", "Cu", "Zn", "Zn", "Zn", "Zn", "Zn", "Zn", "Zn", "Zn", "Zn", "Zn", "Cu", "Cu", "Cu", "Cu", "Cu", "Cu", "Cu", "Cu", "Cu", "Cu", "Zn", "Zn", "Zn", "Zn", "Zn", "Zn", "Zn", "Zn", "Zn", "Zn", "Cu", "Cu", "Cu", "Cu", "Cu", "Cu", "Cu", "Cu", "Cu", "Cu"], "positions_angstrom": [[-6.169, -1.187, 5.5], [-4.113, 2.374, 5.5], [-12.338, -4.749, 5.5], [-8.226, 2.374, 5.5], [-2.056, -1.187, 5.5], [-10.282, -8.311, 5.5], [-8.226, -4.749, 5.5], [-10.282, -1.187, 5.5], [-10.282, -3.562, 6.13], [-8.226, -0.0, 6.13], [-6.169, 3.562, 6.13], [-8.226, -7.124, 6.13], [-6.169, -3.562, 6.13], [-4.113, -0.0, 6.13], [-2.056, 3.562, 6.13], [-0.0, -0.0, 6.13], [-8.225, -2.374, 7.111], [-6.169, 1.187, 7.111], [-4.113, 4.749, 7.111], [-6.169, -5.936, 7.111], [-4.113, -2.374, 7.111], [-2.056, 1.187, 7.111], [-10.282, -5.936, 7.111], [-12.338, -2.374, 7.111], [-6.169, -1.187, 7.823], [-4.113, 2.374, 7.823], [-12.338, -4.749, 7.823], [-8.225, 2.374, 7.823], [-2.056, -1.187, 7.823], [-10.282, -8.311, 7.823], [-8.225, -4.749, 7.823], [-10.282, -1.187, 7.823], [-10.282, -3.562, 8.686], [-8.225, 0.0, 8.686], [-6.169, 3.562, 8.686], [-8.225, -7.123, 8.686], [-6.169, -3.562, 8.686], [-4.113, 0.0, 8.686], [-2.056, 3.562, 8.686], [0.0, 0.0, 8.686], [-8.209, -2.388, 9.472], [-6.157, 1.193, 9.47], [-4.121, 4.75, 9.486], [-6.167, -5.935, 9.48], [-4.119, -2.373, 9.501], [-2.07, 1.184, 9.5], [-10.275, -5.937, 9.452], [-12.343, -2.369, 9.497], [-6.141, -1.193, 10.354], [-4.086, 2.39, 10.349], [-12.353, -4.702, 10.348], [-8.244, 2.405, 10.331], [-2.11, -1.19, 10.414], [-10.273, -8.347, 10.376], [-8.184, -4.774, 10.333], [-10.311, -1.202, 10.352], [-10.298, -3.543, 11.115], [-8.211, -0.018, 11.156], [-6.201, 3.594, 11.213], [-8.195, -7.155, 11.196], [-6.162, -3.567, 11.178], [-4.12, -0.011, 11.221], [-12.358, -7.132, 11.205], [-10.276, -10.663, 11.141], [-8.223, -2.438, 11.923], [-6.162, 1.232, 11.924], [-4.109, 4.789, 11.984], [-6.108, -5.956, 12.002], [-4.198, -2.408, 12.123], [-2.083, 1.188, 12.076], [-10.285, -5.909, 11.878], [-12.297, -2.378, 12.16], [-6.355, -1.104, 12.744], [-4.172, 2.401, 12.746], [-12.296, -4.892, 12.752], [-8.147, 2.299, 12.735], [-2.096, -1.193, 12.857], [-10.288, -8.188, 12.756], [-8.232, -4.927, 12.726], [-10.108, -1.116, 12.767], [-14.967, -5.698, 14.639], [-15.891, -1.456, 14.692], [-16.637, -7.964, 14.506], [-17.836, -3.244, 14.504], [-19.388, -10.051, 14.524], [-19.964, -5.434, 14.836], [-21.095, -12.316, 14.975], [-21.964, -7.488, 14.787], [-22.667, -14.312, 14.8], [-24.363, -9.605, 14.546], [-14.478, -3.45, 13.555], [-12.491, -6.084, 14.796], [-17.526, -5.682, 14.75], [-14.2, -8.02, 14.974], [-19.241, -7.662, 14.738], [-16.792, -10.326, 14.559], [-21.849, -9.938, 14.496], [-18.504, -12.317, 14.565], [-23.57, -12.047, 14.755], [-20.366, -14.26, 13.546], [-16.269, -4.509, 16.627], [-13.237, -7.042, 16.891], [-18.44, -6.703, 16.838], [-15.538, -9.242, 16.68], [-20.553, -8.881, 16.661], [-17.315, -11.338, 16.72], [-22.465, -10.964, 16.719], [-19.532, -13.53, 16.645], [-14.483, -2.496, 16.651], [-21.468, -15.611, 16.688], [-13.744, -4.737, 16.687], [-25.04, -10.813, 16.622], [-15.856, -6.854, 16.674], [-17.062, -2.27, 16.764], [-18.039, -9.063, 16.527], [-18.763, -4.327, 16.673], [-19.83, -11.161, 16.742], [-21.05, -6.553, 16.798], [-22.169, -13.303, 16.904], [-23.1, -8.715, 16.7], [-14.851, -5.819, 18.765], [-15.879, -1.188, 18.765], [-16.907, -7.956, 18.765], [-17.936, -3.326, 18.765], [-18.964, -10.093, 18.765], [-19.992, -5.462, 18.765], [-21.02, -12.23, 18.765], [-22.048, -7.6, 18.765], [-23.076, -14.367, 18.765], [-24.105, -9.737, 18.765], [-15.365, -3.504, 18.765], [-12.281, -5.997, 18.765], [-17.422, -5.641, 18.765], [-14.337, -8.134, 18.765], [-19.478, -7.778, 18.765], [-16.393, -10.271, 18.765], [-21.534, -9.915, 18.765], [-18.45, -12.408, 18.765], [-23.59, -12.052, 18.765], [-20.506, -14.545, 18.765], [-16.393, -4.572, 20.82], [-13.309, -7.065, 20.82], [-18.45, -6.709, 20.82], [-15.365, -9.202, 20.82], [-20.506, -8.846, 20.82], [-17.422, -11.339, 20.82], [-22.562, -10.983, 20.82], [-19.478, -13.476, 20.82], [-14.337, -2.435, 20.82], [-21.534, -15.613, 20.82], [-13.823, -4.75, 20.82], [-25.133, -10.805, 20.82], [-15.879, -6.887, 20.82], [-16.907, -2.257, 20.82], [-17.936, -9.024, 20.82], [-18.964, -4.394, 20.82], [-19.992, -11.161, 20.82], [-21.02, -6.531, 20.82], [-22.048, -13.298, 20.82], [-23.076, -8.668, 20.82]]}, "run_times": ["search of a film's placings with PET-MAD (160 atoms): 167 s on 16 vCPUs (AMD EPYC).", "r²SCAN+rVV10 relaxation of a slab, 5 runs (80 to 160 atoms): 72 to 1,018 s each on 16 vCPUs (AMD EPYC, Intel Xeon)."]}